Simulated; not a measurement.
{"formula": "CaIr3Ge7", "space_group": "R-3c", "property": "electric field gradients and quadrupole couplings", "method": {"name": "r²SCAN", "program": "dft", "known_error": "These runs use's own PAW data, which differ from the ground state's."}, "notes": ["The gradients are for atoms at rest. Vzz is the tensor's principal value of largest size. A coupling is the size of eQVzz/h, for the isotope's tabulated quadrupole moment Q (Stone, IAEA, INDC(NDS)-0833, 2021). A site's number counts its element's sites in the structure's order.", "Spin–orbit coupling is left out, which can move the gradients at and beside Ir. In our tests it moved some heavy elements' by next to nothing, and Bi's in Bi₂Se₃ by over half."], "caution": "Some of these results are doubtful; see the notes after them.", "values": {"sites": {"Ca": {"Vzz_1e21_V_per_m2": 1.36, "asymmetry": 0.0, "isotope": "43Ca", "quadrupole_coupling_size_MHz": 1.34, "highest_NQR_line_MHz": 0.287}, "Ir": {"Vzz_1e21_V_per_m2": 6.76, "asymmetry": 0.65, "Vzz_axis": "towards a neighbouring Ge", "isotope": "191Ir", "quadrupole_coupling_size_MHz": 133, "highest_NQR_line_MHz": 71.3}, "Ge1": {"Vzz_1e21_V_per_m2": 13.8, "asymmetry": 0.0, "isotope": "73Ge", "quadrupole_coupling_size_MHz": 65.3, "highest_NQR_line_MHz": 10.9}, "Ge2": {"Vzz_1e21_V_per_m2": 12.2, "asymmetry": 0.36, "isotope": "73Ge", "quadrupole_coupling_size_MHz": 58.0, "highest_NQR_line_MHz": 9.57}}}, "structure": {"cell": {"a": 7.88, "c": 20.738}, "sites": [["Ca", "6b", 0, 0, 0], ["Ir", "18e", 0.3188, 0, 0.25], ["Ge", "6a", 0, 0, 0.25], ["Ge", "36f", 0.0146, 0.2087, 0.1361]], "relaxed_in": "r²SCAN", "starting_structure": "a calculated one from the Alexandria database"}, "ground_state": {"method": "r²SCAN", "program": "dft", "energy_above_hull_meV_per_atom": 0, "magnetic_order": "none"}, "notes_on_the_results": {"notes": ["By Löwdin's projections in the DFT code, Ir's d orbitals hold 8.08 electrons, and dxy + dx²−y² − (dxz + dyz)/2 − dz² is +0.07, with z along the axis of Vzz. These counts move charge from anions to cations, so they compare only between sites with like neighbours, and to about 0.03 electron. A positive imbalance makes Vzz more positive, but uneven p orbitals, which aren't counted, often outweigh it.", "The gradient at Ir is less sure than the known error says.", "At Ca, Ge1 and Ge2, a coarser mesh of k-points may change the gradient by up to a quarter, or by 0.04 × 10²¹ V/m² where it is small."]}, "run_times": {"this_property": ["r²SCAN single point with electric field gradients (22 atoms, 8×8×8 k-mesh): 1.9 min on 4 vCPUs (Intel Xeon).", "r²SCAN single point with electric field gradients on a coarser k-mesh as a check (22 atoms, 320 k-points): 3.0 min on 4 vCPUs (Intel Xeon).", "r²SCAN single point (22 atoms, 320 k-points): 30 s on 16 vCPUs (Intel Xeon).", "Together these used 27 vCPU-minutes."]}}